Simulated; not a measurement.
{"material": "amorphous Al₂Sr₂O₅ on GaN", "family": "amorphous insulators on GaN and silicon carbide", "design": {"channel": "GaN", "host": "Al", "guest": "Sr", "share": 0.5, "nitrogen": 0}, "what": "one cell of amorphous Al₂Sr₂O₅", "formula": "Al24Sr24O60", "method": "Quenched from the melt with the learned potential PET-MAD, which also gave the vibrations, and relaxed with its cell in r²SCAN (our DFT code). The gap with vibrations is from one snapshot, so its difference from the gap at rest is noisy. A gap is at Γ. It passes over one filled level for every 20 anions, and up to as many empty ones that are spread over fewer than ten atoms. Our DFT code is version 0.2.0, and VASP is version 6.6.1, in our patched build r10. PET-MAD gives forces in two ways, as the gradient of its energy and by a quicker direct prediction, which needn't agree with it. This cell was quenched with the gradient, and the glasses in the method's own check against measurements with the direct forces. The optical permittivity is from r²SCAN in VASP.", "check_against_measurements": {"summary": "Barriers for holes were compared with 18 photoemission values from three groups, mostly of simple oxides on GaN. A change of insulator within one group's values was 0.63 eV off, against 1.03 eV for predicting no change, but among the metal oxides alone it was hardly better than predicting no change. Barriers for electrons failed the same check (1.6 eV off, no better than no change), and oxynitrides, the interface's own dipole and the other properties are unchecked.", "properties": {"barrier for holes": {"bar": "missed, with an error in a change of 0.63 eV, where 0.5 was allowed and predicting no change gives 1.03", "least_change_taken_as_resolved": "0.65 eV"}}, "failed": {"barrier for electrons": "an error in a change of 1.63 eV, against a bar of 0.50 and 1.60 for predicting no change"}}, "known_limit": "Against 12 measured cases on GaN and SiC, ten of this method's conduction edges were within about 0.8 eV, as often high as low. MgO's was about 3 eV too low, and that of an oxide of Al and Ti 1.5 eV too high. So a change in the barrier for electrons between insulators was no better than predicting none.", "caveats": ["By our own rule, a cell is partly crystallised if its cations' strongest Bragg peak is over half a perfect crystal's. Glassy ones have 0.15 to 0.4 of it, and some lie between.", "The hybrid's gaps of these glasses can miss those of real films by about 2 eV either way. Silica's is 9.9 eV against a measured 8.9 (Afanas'ev and Stesmans, 2000), and MgO's barriers on GaN are 2.3 eV for holes and 0.1 for electrons, against a measured 1.2 and 2.8 (Supardan and colleagues, 2019)."], "quench_ps": 13.8, "partly_crystallised": false, "density_g_cm3": 3.55, "optical_permittivity_zz": 2.768, "gap_ev": {"r2scan": 3.429, "hse06": 4.449, "dielectric_dependent_pbe0": 6.156, "dielectric_dependent_pbe0_with_vibrations": 5.861}, "cations": {"Al": {"anions_around": 4.0, "median_bond_angstrom": 1.766}, "Sr": {"anions_around": 5.667, "median_bond_angstrom": 2.541}}, "largest_force_left_ev_angstrom": 0.039, "structure_from_learned_potential": {"lattice_angstrom": [[12.067, 0.0, 0.0], [0.0, 12.067, 0.0], [0.0, 0.0, 12.067]], "sites_fractional": [["O", 0.7184, 0.7166, 0.6515], ["Al", 0.7469, 0.1306, 0.4054], ["O", 0.3315, 0.7617, 0.6183], ["O", 0.2729, 0.182, 0.5296], ["Al", 0.9183, 0.3505, 0.1412], ["Al", 0.6981, 0.9341, 0.2268], ["O", 0.1882, 0.3128, 0.7171], ["Sr", 0.3595, 0.2668, 0.1721], ["Al", 0.3514, 0.7947, 0.0076], ["O", 0.8605, 0.1784, 0.483], ["O", 0.6476, 0.1108, 0.5138], ["Sr", 0.5596, 0.3669, 0.3922], ["Al", 0.0163, 0.5606, 0.7778], ["Sr", 0.669, 0.2346, 0.1193], ["O", 0.858, 0.2575, 0.0471], ["O", 0.2359, 0.3306, 0.3384], ["Al", 0.1876, 0.7447, 0.2495], ["Al", 0.3508, 0.5357, 0.9481], ["O", 0.0148, 0.4292, 0.0688], ["O", 0.6825, 0.8366, 0.8646], ["O", 0.7191, 0.2464, 0.3192], ["O", 0.3945, 0.3923, 0.5142], ["O", 0.5571, 0.3339, 0.8427], ["O", 0.28, 0.7045, 0.359], ["O", 0.0217, 0.9457, 0.8106], ["Al", 0.0424, 0.3044, 0.708], ["Sr", 0.2764, 0.4946, 0.6465], ["Sr", 0.3604, 0.967, 0.6146], ["O", 0.0402, 0.0102, 0.443], ["O", 0.5688, 0.9646, 0.6948], ["O", 0.7788, 0.8141, 0.2022], ["O", 0.2791, 0.896, 0.9339], ["O", 0.6018, 0.686, 0.4063], ["Al", 0.8594, 0.3075, 0.552], ["Sr", 0.4151, 0.0283, 0.3265], ["Sr", 0.8676, 0.7905, 0.7963], ["Sr", 0.9397, 0.0348, 0.6174], ["O", 0.3991, 0.2143, 0.7392], ["O", 0.9137, 0.8347, 0.6045], ["O", 0.5292, 0.3752, 0.1926], ["Sr", 0.9259, 0.8774, 0.3342], ["O", 0.087, 0.6501, 0.2128], ["Al", 0.1597, 0.9719, 0.3723], ["Sr", 0.1325, 0.4641, 0.2421], ["O", 0.3491, 0.27, 0.9633], ["O", 0.1288, 0.1124, 0.9562], ["O", 0.9638, 0.3088, 0.2765], ["O", 0.5708, 0.883, 0.2824], ["Sr", 0.1588, 0.3372, 0.937], ["Al", 0.6141, 0.9791, 0.5583], ["O", 0.7097, 0.8855, 0.4915], ["Sr", 0.8493, 0.4403, 0.9251], ["Al", 0.7884, 0.779, 0.5473], ["Al", 0.5221, 0.9803, 0.0545], ["O", 0.5429, 0.0258, 0.9159], ["O", 0.952, 0.6098, 0.657], ["Al", 0.3332, 0.2839, 0.4384], ["Sr", 0.5535, 0.7235, 0.7504], ["O", 0.2223, 0.0709, 0.7323], ["Al", 0.5915, 0.4613, 0.8984], ["O", 0.0029, 0.319, 0.5716], ["O", 0.6555, 0.5561, 0.8136], ["Sr", 0.8937, 0.1058, 0.9245], ["Sr", 0.7657, 0.6201, 0.2955], ["O", 0.4109, 0.0553, 0.1139], ["O", 0.0005, 0.4143, 0.7946], ["O", 0.122, 0.7238, 0.5326], ["Sr", 0.199, 0.9874, 0.108], ["Al", 0.8279, 0.3458, 0.3274], ["O", 0.279, 0.772, 0.1347], ["O", 0.7546, 0.0586, 0.7944], ["Al", 0.5921, 0.8266, 0.4148], ["O", 0.3456, 0.6797, 0.9184], ["O", 0.6754, 0.4262, 0.0149], ["O", 0.7739, 0.0194, 0.3168], ["Al", 0.413, 0.3197, 0.843], ["Al", 0.643, 0.9707, 0.8252], ["Sr", 0.4554, 0.705, 0.2465], ["Al", 0.5776, 0.4811, 0.1099], ["Al", 0.2697, 0.2015, 0.6723], ["Al", 0.9845, 0.709, 0.5562], ["O", 0.5025, 0.9187, 0.4864], ["O", 0.1181, 0.8723, 0.2708], ["O", 0.2507, 0.4904, 0.0445], ["Sr", 0.1003, 0.6216, 0.0173], ["Al", 0.2543, 0.7669, 0.491], ["O", 0.4876, 0.8339, 0.0513], ["O", 0.8077, 0.411, 0.4553], ["Sr", 0.2041, 0.7835, 0.7763], ["O", 0.4898, 0.5174, 0.9938], ["O", 0.6545, 0.0092, 0.1107], ["O", 0.4379, 0.2196, 0.357], ["O", 0.2624, 0.9109, 0.4546], ["Al", 0.1044, 0.0656, 0.8204], ["Sr", 0.7634, 0.526, 0.6379], ["O", 0.3581, 0.4549, 0.824], ["O", 0.6095, 0.6068, 0.1695], ["O", 0.2164, 0.0759, 0.2886], ["Sr", 0.0837, 0.2085, 0.4065], ["O", 0.9383, 0.6216, 0.8879], ["O", 0.809, 0.4313, 0.2098], ["Sr", 0.6298, 0.2047, 0.7097], ["Sr", 0.3523, 0.0825, 0.9019], ["Sr", 0.6709, 0.747, 0.0403], ["O", 0.8734, 0.7005, 0.4532], ["O", 0.7794, 0.3269, 0.6696], ["O", 0.1526, 0.5972, 0.7946], ["O", 0.0104, 0.1718, 0.7651]]}, "structure_after_r2scan": {"lattice_angstrom": [[12.264, 0.414, 0.432], [0.414, 11.894, -0.156], [0.432, -0.156, 11.93]], "sites_fractional": [["O", 0.735, 0.7261, 0.6818], ["Al", 0.7261, 0.1148, 0.4303], ["O", 0.2653, 0.7168, 0.5784], ["O", 0.3084, 0.1781, 0.5085], ["Al", 0.9122, 0.3448, 0.1444], ["Al", 0.6805, 0.9056, 0.2772], ["O", 0.2033, 0.3246, 0.6808], ["Sr", 0.3745, 0.2729, 0.1473], ["Al", 0.3694, 0.803, 0.9948], ["O", 0.8111, 0.1663, 0.5341], ["O", 0.6026, 0.0994, 0.5165], ["Sr", 0.5563, 0.3858, 0.3636], ["Al", 0.0122, 0.5624, 0.7737], ["Sr", 0.6747, 0.1923, 0.1332], ["O", 0.849, 0.2629, 0.0438], ["O", 0.2376, 0.3419, 0.3301], ["Al", 0.1749, 0.7574, 0.2137], ["Al", 0.3394, 0.547, 0.9531], ["O", 0.0174, 0.4157, 0.0806], ["O", 0.6931, 0.8393, 0.8934], ["O", 0.7151, 0.2294, 0.3362], ["O", 0.394, 0.4034, 0.4939], ["O", 0.5629, 0.3441, 0.8546], ["O", 0.2518, 0.6677, 0.308], ["O", 0.1075, 0.946, 0.7525], ["Al", 0.0621, 0.3032, 0.6915], ["Sr", 0.2939, 0.5104, 0.642], ["Sr", 0.2637, 0.9564, 0.5842], ["O", 0.0975, 0.0197, 0.473], ["O", 0.5973, 0.0036, 0.739], ["O", 0.762, 0.7873, 0.2189], ["O", 0.3263, 0.9091, 0.908], ["O", 0.5977, 0.6565, 0.4809], ["Al", 0.8515, 0.3041, 0.5705], ["Sr", 0.4261, 0.0448, 0.3327], ["Sr", 0.8701, 0.7922, 0.7958], ["Sr", 0.9572, 0.037, 0.626], ["O", 0.4306, 0.2442, 0.7153], ["O", 0.907, 0.8443, 0.5966], ["O", 0.5536, 0.3562, 0.1586], ["Sr", 0.9344, 0.8326, 0.3118], ["O", 0.0594, 0.6866, 0.1898], ["Al", 0.1735, 0.9681, 0.3522], ["Sr", 0.1503, 0.4972, 0.2407], ["O", 0.3507, 0.2607, 0.9452], ["O", 0.131, 0.1079, 0.9501], ["O", 0.9477, 0.2732, 0.2714], ["O", 0.556, 0.8542, 0.3446], ["Sr", 0.1674, 0.3455, 0.9249], ["Al", 0.5828, 0.9808, 0.5951], ["O", 0.6752, 0.8758, 0.5248], ["Sr", 0.8335, 0.4118, 0.8889], ["Al", 0.7823, 0.7889, 0.5629], ["Al", 0.5318, 0.9775, 0.0734], ["O", 0.6003, 0.0522, 0.9643], ["O", 0.9856, 0.6206, 0.6464], ["Al", 0.3407, 0.2945, 0.419], ["Sr", 0.5553, 0.7657, 0.7732], ["O", 0.2704, 0.1001, 0.731], ["Al", 0.5718, 0.4869, 0.8897], ["O", 0.9947, 0.291, 0.5685], ["O", 0.5848, 0.5719, 0.7786], ["Sr", 0.9345, 0.1116, 0.9346], ["Sr", 0.7381, 0.6107, 0.3204], ["O", 0.4116, 0.0607, 0.1079], ["O", 0.0136, 0.4143, 0.7852], ["O", 0.0796, 0.7423, 0.4442], ["Sr", 0.2228, 0.0082, 0.0937], ["Al", 0.8192, 0.3262, 0.3355], ["O", 0.281, 0.7919, 0.1157], ["O", 0.8154, 0.0207, 0.8177], ["Al", 0.5612, 0.7988, 0.4798], ["O", 0.3593, 0.6848, 0.9075], ["O", 0.6734, 0.5042, 0.9895], ["O", 0.7682, 0.9912, 0.3488], ["Al", 0.4226, 0.3297, 0.8395], ["Al", 0.6839, 0.9807, 0.8556], ["Sr", 0.4335, 0.7331, 0.2447], ["Al", 0.5737, 0.4856, 0.1043], ["Al", 0.309, 0.2177, 0.6514], ["Al", 0.9763, 0.7127, 0.5393], ["O", 0.4738, 0.8902, 0.5782], ["O", 0.112, 0.8952, 0.2465], ["O", 0.2344, 0.5068, 0.047], ["Sr", 0.0491, 0.6008, 0.0147], ["Al", 0.2225, 0.7381, 0.4436], ["O", 0.498, 0.8313, 0.052], ["O", 0.8005, 0.3964, 0.4669], ["Sr", 0.2211, 0.7733, 0.7829], ["O", 0.469, 0.5151, 0.0077], ["O", 0.617, 0.9946, 0.183], ["O", 0.4485, 0.2359, 0.3257], ["O", 0.2786, 0.8696, 0.396], ["Al", 0.1462, 0.0752, 0.8057], ["Sr", 0.7122, 0.5415, 0.6198], ["O", 0.349, 0.4596, 0.8298], ["O", 0.5817, 0.5944, 0.2021], ["O", 0.2322, 0.0789, 0.2844], ["Sr", 0.1, 0.2148, 0.3918], ["O", 0.906, 0.6088, 0.8797], ["O", 0.8002, 0.4246, 0.2277], ["Sr", 0.6383, 0.2175, 0.6968], ["Sr", 0.4146, 0.0773, 0.8702], ["Sr", 0.6869, 0.713, 0.045], ["O", 0.8552, 0.6942, 0.4607], ["O", 0.7821, 0.3516, 0.6974], ["O", 0.1339, 0.6074, 0.821], ["O", 0.0408, 0.1765, 0.763]]}, "run_times": ["r²SCAN and HSE06 on the channel's crystal in our DFT code (4 atoms): 11 s on 16 vCPUs (Intel Xeon).", "melt and quench of the insulator on the channel with PET-MAD, 10 runs (294 atoms): 889 to 1,935 s each on 16 vCPUs (AMD EPYC, Intel Xeon).", "r²SCAN relaxation of the stack in our DFT code, 10 runs (384 atoms): 499 to 1,219 s each on 16 vCPUs (AMD EPYC, Intel Xeon).", "melt, quench and vibrations of the glass with PET-MAD, on its energy's gradient, 6 runs (108 atoms): 2,146 to 4,028 s each on 4 vCPUs (AMD EPYC, Intel Xeon).", "r²SCAN relaxation of the glass in our DFT code, 6 runs (108 atoms): 80 to 471 s each on 16 vCPUs (AMD EPYC, Intel Xeon).", "levels of the glass in our DFT code, once with HSE06 and twice with dielectric-dependent PBE0, 6 runs (108 atoms): 180 to 767 s each on 16 vCPUs (AMD EPYC, Intel Xeon)."]}